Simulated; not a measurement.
{"material": "amorphous Sb₆₀Se₄₀", "nominal_atomic_percent": {"Sb": 60.0, "Se": 40.0}, "how_its_cells_were_made": "A learned potential (a NEP) cooled 6 melts of about 100 atoms (starting temperature 1200 K) at 0.7 to 2.1 K/ps, under 0.3 GPa, and another, PET-MAD, annealed them. VASP, in r²SCAN+rVV10 without spin, then relaxed each glass's atoms and volume at 0 K. The melts were cooled under a load, which was chosen to bring six trial glasses near their measured densities. So fast a quench leaves more disorder than a real glass has, and the composition may really crystallise or unmix.", "cells": 6, "density": {"method": "The volume that VASP's r²SCAN+rVV10 gave after the learned potential's quench.", "known_error": "It was about 4% under the measured density in 32 chalcogenide glasses and films.", "g_per_cm3": 5.7}, "thermal_conductivity": {"method": "Calculated by the harmonic theory of Allen and Feldman, in r²SCAN+rVV10 without spin, by our plane-wave PAW DFT code. That relaxed each cell's atoms again at its volume, to 0.003 eV/Å, and found its force constants by perturbation theory, at 300 eV and Γ. They were interpolated to 4×4×4 wavevectors, with the long-ranged forces of the Born charges. Those forces are left out in cells 1, 2, 3 and 6, and the levels there are smeared by 0.05 eV. A mode's diffusivity sums its couplings to the others by the heat flux, and we gave that sum's delta function a Gaussian's standard deviation of 0.31 to 0.33 meV, which is four spacings of the lower half of the modes. The modes have Bose–Einstein statistics, and the structure is frozen at every temperature. Anharmonicity, the long free paths of sound waves, any electrons' heat and a film's interfaces are left out.", "known_error": "It usually reads low, and it failed its check on changes. For about 35 chalcogenide glasses and films at room temperature, it gave a median of about 0.75 of the measured value, and 0.6 to 1.15 for eight in ten. Most bulk selenides read about 0.7, as did Ge₂Sb₂Te₅, the best-measured film, while one laboratory's films and two Te-rich glasses mostly read high. It followed the changes among bulk Ge–Ga–Se glasses, but among like tellurides it did worse than assuming none. Other temperatures are unchecked, and many such glasses soften or crystallise below 600 K.", "numerical_tests": "In tests on about ten chalcogenide cells, another k-point moved the value at 300 K by up to 4%, and the recommended 500 eV by about 1% at most. Leaving out the Born charges' forces lowered it by 2 to 6%. VASP's force constants, with our own sum, gave 7% more in one cell. Twice the atoms moved GeSe₂'s by −1 ± 3%.", "cautions": ["Some of these results are doubtful; see the notes after them."], "at_300_k_w_per_m_k": 0.181, "its_standard_error_over_the_cells": 0.005, "by_cell_at_300_k_w_per_m_k": {"1": 0.169, "2": 0.177, "3": 0.169, "4": 0.188, "5": 0.196, "6": 0.187}, "thermal_diffusivity_at_300_k_mm2_per_s": 0.137, "by_temperature_w_per_m_k": {"100 K": 0.166, "150 K": 0.175, "200 K": 0.178, "250 K": 0.18, "300 K": 0.181, "400 K": 0.182, "500 K": 0.182, "600 K": 0.183}, "notes_on_the_results": {"cautions": ["In cells 1 and 2, some interpolated modes away from Γ are imaginary, and are left out.", "Cell 1: Its response to a field was very uneven, or off by over 10% by the program's estimate, so it was run again without the field."]}}, "minimum_thermal_conductivity": {"method": "Cahill and Pohl's formula, for comparison, with the speeds of sound from Voigt's averages of VASP's r²SCAN+rVV10 elastic constants. For those a learned potential proposed how the ions follow a strain.", "known_error": "It reads high. For about 35 chalcogenides, the value at 300 K was a median 1.3 times the measured one, and 1.1 to 2.1 for eight in ten. Such cells' Young's moduli average about 14% under the measured ones, so the speeds are probably a little low.", "longitudinal_and_transverse_speeds_km_per_s": [2.47, 1.34], "at_300_k_w_per_m_k": 0.29, "at_high_temperature_w_per_m_k": 0.29}, "thermodynamics": {"method": "Our harmonic sums over the same r²SCAN+rVV10 modes of our DFT code, at constant volume.", "known_error": "They weren't checked against measurements. They leave out anharmonicity, expansion, the glass transition and the configurational entropy.", "heat_capacity_j_per_g_k": {"100 K": 0.189, "150 K": 0.213, "200 K": 0.224, "250 K": 0.229, "300 K": 0.231, "400 K": 0.234, "500 K": 0.236, "600 K": 0.237}, "vibrational_entropy_at_300_k_j_per_k_and_mole_of_atoms": 46.2, "zero_point_energy_mev_per_atom": 20.2}, "vibrations": {"method": "Our sums over the same harmonic r²SCAN+rVV10 modes and Allen–Feldman diffusivities of our DFT code, with the cells pooled. A participation ratio is 1 where all atoms share a mode's energy equally.", "known_error": "They weren't checked against measurements. In four cells of various glasses, VASP's wavenumbers agreed within about 5 cm⁻¹ (root mean square). So small a cell describes the lowest band poorly, and overstates a localised mode's participation ratio.", "columns": ["per cent of the modes", "their mean diffusivity in mm²/s", "per cent of the conductivity at 300 K", "their mean participation ratio at Γ", "per cent of the infrared intensity at Γ, by the Born charges of cells 4 and 5"], "by_wavenumber_per_cm": {"0 to 20": [2.4, 0.585, 10.5, 0.42, 1.0], "20 to 40": [10.1, 0.322, 24.5, 0.52, 3.9], "40 to 60": [14.4, 0.22, 23.6, 0.52, 5.4], "60 to 80": [13.6, 0.162, 16.4, 0.48, 8.7], "80 to 100": [11.2, 0.113, 9.3, 0.39, 10.0], "100 to 120": [5.9, 0.069, 3.0, 0.22, 9.7], "120 to 140": [5.8, 0.046, 2.0, 0.17, 11.5], "140 to 160": [11.2, 0.049, 3.9, 0.22, 19.3], "160 to 180": [9.6, 0.049, 3.3, 0.21, 12.9], "180 to 200": [8.2, 0.043, 2.4, 0.18, 10.9], "200 to 220": [6.7, 0.023, 1.1, 0.13, 6.0], "220 to 240": [0.9, 0.004, 0.0, 0.04, 0.6]}}, "notes_on_the_results": {"remarks": ["2 of the 6 melts showed Bragg peaks at first, and ended amorphous only when cooled again, faster."]}, "run_times": ["r²SCAN+rVV10 relaxation, perturbation theory with a field and Allen–Feldman sums in our DFT code, 3 runs (100 atoms): 1,120 to 1,316 s each on 16 vCPUs (AMD EPYC).", "r²SCAN+rVV10 relaxation, perturbation theory and Allen–Feldman sums in our DFT code, 4 runs (100 atoms): 929 to 1,107 s each on 16 vCPUs (AMD EPYC)."]}